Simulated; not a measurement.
{"formula": "BaGaSnH", "space_group": "P3m1", "property": "point defect", "of": {"defect": "Ba vacancy"}, "method": {"name": "HSE06 supercell at one k-point, with the atoms held where r²SCAN left them after a search in PBEsol, and corrected for its size", "program": "VASP 6.6.1, with our DFT code for the band gap and the permittivities, our DFT code for the step to the valence-band top, and pydefect 0.10.1 for the correction", "known_error": "This sort of defect wasn't checked systematically, but donors' levels deeper than 0.1 eV were 0.3 eV from measured ones on average, and anion vacancies' 0.5 eV. Any check of this hybrid's levels against measurement, here or in the notes, used r²SCAN's step from the supercell's highest filled level to the valence-band top. None was repeated with the hybrid's own step, which is used here. That step is calculated in our DFT code, and is taken to be the same in VASP."}, "notes": ["Charges from +2 to −2 were calculated, in a supercell of 48 atoms whose images lie 10.6 Å apart. There, at one mean-value k-point, away from Γ, VASP relaxed 28 defect structures with PBEsol, and then, with r²SCAN, the best at each charge that the defect held. A relaxation stops, often at its first step in the second functional, once it is predicted to gain under 4 meV more in the first or 8 meV in the second, and that gain is counted. One that runs out of steps may have up to 50 meV left. The size correction (after Kumagai and Oba) uses a static permittivity of 16 to 22 by axis. Across a direct gap of only 0.55 eV that permittivity may be too large, and so the correction too small.", "At a charge of 0 or above, the vacancy's holes can bond the anions around it in many ways. So further starting structures brought those anions together, or moved one towards the empty site. The most promising new structures, if any, were also relaxed in r²SCAN, and count where it finds them clearly lower. A still lower one isn't ruled out.", "Only the nearest neighbours are listed, so longer bonds may be left out.", "The remaining notes are on the crystal's structure and ground state.", "With spin–orbit coupling a gap in r²SCAN is usually too narrow, so it needn't be nearer the real one than the gap without."], "values": {"host_band_gap_eV": 0.82, "stable_charges": [0, -2], "transition_levels": [{"charges": "0/-2", "above_valence_band_eV": 0.13, "below_conduction_band_eV": 0.69}]}, "structure": {"cell": {"a": 4.561, "c": 5.387}, "sites": [["Ba", "1a", 0, 0, 0], ["Ga", "1b", "1/3", "2/3", 0.4172], ["Sn", "1c", "2/3", "1/3", 0.5419], ["H", "1b", "1/3", "2/3", 0.0985]], "relaxed_in": "r²SCAN", "starting_structure": "a calculated one from the Materials Project"}, "ground_state": {"method": "r²SCAN", "program": "our DFT code", "energy_above_hull_meV_per_atom": 0, "magnetic_order": "none"}, "notes_on_the_results": {"notes": ["VASP then ran HSE06 on four of the defect's structures and on the perfect cell, with the atoms held. Those are the states that were stable in r²SCAN or might become so, and the hybrid hasn't tested any other charge. The valence-band top is the perfect cell's highest level, moved by HSE06's own step from its k-point to the true top, and the gap of 0.8 eV is HSE06's by our DFT code. These values leave out spin–orbit coupling, which narrows the ground state's gap by 0.13 eV. The step from the perfect cell's highest filled level to the valence-band top is 0.60 eV, by two HSE06 runs in our DFT code on r²SCAN's structures: the perfect supercell at its one k-point, and the crystal's own cell on a k-mesh. Having only one k-point shifts that level, usually downwards through the exact exchange, and counting the step from it cancels that error.", "A hybrid can put a charge's structures and spins in another order than r²SCAN does, and tends to favour bonds between anions. So any other one that r²SCAN had relaxed was to be repeated too, if by r²SCAN's differences of energy it would come within 0.2 eV of being stable in HSE06, within 0.5 eV at a charge that HSE06 hadn't yet run, or within 0.8 eV where it has more such bonds than r²SCAN's choice. None came so near.", "As the Fermi level rises through the gap, the defect's charge goes from 0 to −2. (0/−2) lies 0.13 eV above the valence-band top and 0.69 eV below the conduction-band bottom. It takes more than one electron at once (negative U), and there the charge −1 lies 0.10 eV higher by a hydrogen-like estimate. No positive state was found to be stable in the gap (though the crossing (+1/0) lies only 0.44 eV inside the valence band).", "Counting from the valence-band top, the study from r²SCAN's energies, in the same gap, has (0/−2) at 0.13 eV.", "At a charge of −2, its 3 nearest H (at first 2.69 Å away) move by under 0.05 Å on average. At a charge of 0, one H atom nearby moves 2.4 Å, into the empty site, and then has 1 H at 0.76 Å, while one other H atom moves 2.4 Å towards the site.", "The remaining notes are on the crystal's structure and ground state.", "At its size, the gap in r²SCAN is typically 20 to 40% too narrow, by our tests, and can be under half the real one."]}, "run_times": {"this_property": ["Our DFT code, r²SCAN single point (4 atoms, 5×5×5 k-mesh): 6 s on 4 vCPUs (Intel Xeon).", "Our DFT code, HSE06 single point (4 atoms, 144 k-points): 18 s on 16 vCPUs (Intel Xeon).", "Our DFT code, r²SCAN single point with band energies (4 atoms, 243 k-points, bands at 4 k-points): 8 s on 4 vCPUs (Intel Xeon).", "Our DFT code, r²SCAN DFPT Γ-point phonons, permittivity and Born charges with their ground state (4 atoms, 448 k-points, 1,183-point k-mesh for the density and further k-points of its own for the field's response): 34 s on 16 vCPUs (AMD EPYC).", "pydefect, finite-size charge corrections, 33 runs: 2 to 3 s each on 4 vCPUs, summing to 73 s.", "Our DFT code, HSE06 single point of the perfect supercell for the step to the valence-band top (48 atoms, 1 k-point): 30 s on 16 vCPUs (Intel Xeon).", "Our DFT code, HSE06 single point with band edges for the step to the valence-band top (4 atoms, 245 k-points): 20 s on 16 vCPUs (Intel Xeon).", "Its runs, timed or not, include those on the perfect crystal, and the semilocal search for the defect's structures."]}}